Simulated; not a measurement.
{"formula": "NaZnHP2O7", "space_group": "P-1", "property": "orbital make-up of the electronic states", "method": {"name": "r²SCAN, with Löwdin's projections of the states", "program": "our DFT code", "known_error": "In our tests on 61 crystals, our DFT code and VASP agreed within 0.05 eV on a centre and 1 point on a share nine times in ten, but another choice of orbitals often changes a share by 10 to 60% of itself, and typically moves a centre by 0.1 eV, or by 0.3 for an early metal's d and 0.7 for a metal's p."}, "notes": ["Our DFT code projects the states on free atoms' orbitals, made orthogonal by Löwdin's method, and our own script averages over energy, so counts and shares are approximate.", "A shell's centre is the mean energy of the middle 80% of its filled states, over all its element's atoms, and its marks are the means around their 10% and 90% points. Its count includes its share of the bonds, so a formally empty shell has one too.", "What a shell has below the lowest energy that is counted, as in the 2s bands of N, O and F, is left out, so its count can be short.", "In our tests against measurement (in arXiv:1505.05245 and arXiv:2007.11150), r²SCAN put the d states of Zn and Cd 1.6 to 3.2 eV too high.", "Energies are from the valence-band top, and states are counted down to −12 eV, or −17 for Zn 3d. A shell may have gaps between its marks, so its centre is a mean and needn't be a level. Weight in a distant band can pull a mark far out, and the centre too.", "The shares of the highest filled and the lowest empty state are means over any states that are degenerate with them. Those within 0.3 eV can differ, since a flatter band nearby can outweigh that state.", "The remaining notes are on the crystal's structure and ground state.", "The gap in r²SCAN is typically 20 to 30% too narrow, by our tests."], "caution": "Some of these results are doubtful; see the notes after them.", "structure": {"cell": {"a": 6.483, "b": 6.523, "c": 6.687, "alpha": 66.48, "beta": 83.99, "gamma": 87.51}, "sites": [["Na", "2i", 0.159, 0.3118, 0.239], ["Zn", "2i", 0.3528, 0.7177, 0.3769], ["H", "2i", 0.2143, 0.5772, 0.7972], ["P", "2i", 0.1412, 0.2615, 0.7196], ["P", "2i", 0.3784, 0.8352, 0.8647], ["O", "2i", 0.0372, 0.7648, 0.3968], ["O", "2i", 0.0903, 0.3829, 0.8708], ["O", "2i", 0.2094, 0.0149, 0.8777], ["O", "2i", 0.2943, 0.7292, 0.7162], ["O", "2i", 0.3303, 0.3648, 0.554], ["O", "2i", 0.3823, 0.6626, 0.0948], ["O", "2i", 0.4207, 0.048, 0.2477]], "relaxed_in": "r²SCAN", "starting_structure": "a measured one from the Crystallography Open Database"}, "values": {"filled_shells": {"Zn 3d": {"electrons_per_atom": 10.0, "centre_eV": -3.52, "lower_mark_eV": -5.0, "upper_mark_eV": -1.6}, "H 1s": {"electrons_per_atom": 0.4, "centre_eV": -7.74, "lower_mark_eV": -9.7, "upper_mark_eV": -4.3}, "P 3p": {"electrons_per_atom": 1.1, "centre_eV": -5.34, "lower_mark_eV": -9.2, "upper_mark_eV": -2.2}, "O 2p": {"electrons_per_atom": 5.1, "centre_eV": -2.91, "lower_mark_eV": -7.0, "upper_mark_eV": -0.5}}, "shares_within_0.3_eV_of_the_valence_band_top_percent": {"O 2p": 87, "Zn 3d": 11, "the rest": 2}, "shares_within_0.3_eV_of_the_conduction_band_bottom_percent": {"O 2p": 4, "P 3p": 1, "H 1s": 1, "the rest": 94}, "shares_of_the_highest_filled_state_percent": {"O 2p": 85, "Zn 3d": 13, "the rest": 2}, "shares_of_the_lowest_empty_state_percent": {"O 2p": 2, "H 1s": 1, "P 3p": 1, "the rest": 96}}, "ground_state": {"method": "r²SCAN", "program": "our DFT code", "energy_above_hull_meV_per_atom": 0, "magnetic_order": "none"}, "notes_on_the_results": {"notes": ["The rest of the states lies in shells that aren't named, such as most elements' outer s, or in no orbital, as between the atoms. At the conduction-band bottom it is so large that the named shells are a poor description. Most metals' empty p shells aren't projected on, so their neighbours' counts and shares take in part of that weight."]}, "run_times": {"this_property": ["Our DFT code, r²SCAN single point with density of states (24 atoms, 80 k-points, 810-point k-mesh for the density of states): 54 s on 16 vCPUs (AMD EPYC)."]}}